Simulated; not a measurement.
{"material": "amorphous SiO₂/largely crystalline HfO₂ with an oxide layer of 50% La and 50% Tm", "family": "dipole layers between amorphous silica and largely crystalline hafnia", "design": {"dopant": "La", "codopant": "Tm", "share": 50}, "added_cations_1e14_per_cm2": {"La": 3.63, "Tm": 3.63}, "method": "Learned potentials made this structure. NEP89 quenched the two films, and PET-MAD relaxed them, and then, with every mass set to 25 u, melted the middle of the stack at 5000 K, held it at 3200 K for 4.5 ps, cooled it to 1400 K in 9 ps and then to 100 K, and relaxed it. r²SCAN in our DFT code at 500 eV (PAW, Γ point, dipole correction) then relaxed it for up to 12 steps, towards 0.12 eV/Å. Atoms tagged 0 stayed where the potentials put them, and those tagged 2 moved as one body. The undoped stacks' and crystalline oxides' values were calculated beforehand in our DFT code, with the same PAW files. A threshold shift is the vacuum step of a blank, which is the same stack with a layer of HfO₂, less this stack's. The learned potential is poor for open 4f shells, so it melted Lu in place of Tm, and only the DFT relaxation tells the two apart. There Tm is trivalent, with its 4f electrons held in the core, so their levels are left out of the gap.", "check_against_measurements": "This method missed its check: for six elements, differences between mean shifts were 0.32 V off, where 0.25 was allowed and predicting no change gives 0.44. That supports a large change's direction, and not its size. The other quantities are unchecked. No measured shift was compared for Tm.", "limits": "There is no silicon channel, gate metal or fixed charge, and the layer was put at the interface by hand. The potentials have no explicit long-range electrostatics. PET-MAD's energies favour large dipoles more than r²SCAN's do, so it probably exaggerates differences between layers. The slab's free faces can set its gap. The melt's height is fixed by an assumed volume for each oxide, which the added thickness mostly repeats.", "note": "This is one small glass. Its step scatters from glass to glass by 0.6 to 1.2 V, depending on the layer, so only the mean of many is a prediction. A state's shares are as our DFT code divides it among the atoms, and another division would give other shares.", "caution": "Some of these results are doubtful; see the notes after them.", "zero_of_the_shifts": "The blank only adds HfO₂ to HfO₂, which should shift nothing, yet its vacuum step lies 0.26 ± 0.05 V from that of the stack with no layer, for an unknown cause. So the zero of these shifts is unsure by about that much, and those from the blank were mostly more negative than the measured ones.", "threshold_shift_of_all_cells_V": {"mean": -0.441, "standard_error": 0.075, "cells": 128, "mean_from_the_stack_with_no_layer": -0.177}, "r2SCAN": {"vacuum_step_hafnia_less_silica_eV": -1.49, "slab_gap_eV": 4.02, "highest_filled_state_shares": {"O": 0.94, "Si": 0.03, "Hf": 0.0, "Tm": 0.03, "La": 0.0}, "lowest_empty_state_shares": {"O": 0.48, "Si": 0.01, "Hf": 0.38, "Tm": 0.04, "La": 0.08}, "threshold_shift_V": -0.135, "largest_force_left_eV_per_angstrom": 0.114, "dopants": {"La": {"effective_coordination_number": 5.31, "oxygen_bond_angstrom": 2.434, "share_of_its_oxygens_on_Si": 0.39, "share_of_its_oxygens_on_Hf": 0.56}, "Tm": {"effective_coordination_number": 5.61, "oxygen_bond_angstrom": 2.253, "share_of_its_oxygens_on_Si": 0.5, "share_of_its_oxygens_on_Hf": 0.44}}, "Si_O_Si_bridges": 43, "oxygens_on_one_Si": 10, "O_O_bonds": 0}, "structure_from_the_learned_potentials": {"cell_angstrom": [10.5, 10.5, 29.0], "elements": "O Si O O O O O O O O O O O Si Si Si O O Si Si O O O O Si Si O Si Si O Si O Si O O O O Si O Si Si O O O Si O O O O O Si O O O O O O O Si O Si O Si O O Si Si Si Si O O O O Hf O O O Hf O O O Hf O O Hf O O Hf Hf O O Hf O O O O Hf O O O O Hf Hf O Hf O Hf Hf O Hf O O O Hf O O Hf O O Hf O O O Hf Hf O Hf O O O O Hf Hf O O Hf O O O O O Hf O O Tm O O La La O O Tm La O O O O O O O Tm La Tm O", "tags": "10011000111011110011001000001110011011000111110101101001111000011100110012112122211122112221111112212122222121121222112122112111221221122111222111111111111111111111", "positions_angstrom": [[8.513, 9.39, 12.83], [8.002, 7.991, 5.934], [7.133, 3.147, 7.304], [7.971, 6.437, 9.32], [1.269, 6.663, 10.474], [8.863, 3.274, 5.397], [6.727, 7.056, 5.547], [1.797, 2.548, 8.383], [0.695, 5.201, 12.395], [7.776, 4.43, 14.289], [3.821, 5.942, 10.873], [3.029, 1.208, 6.47], [9.542, 7.202, 12.058], [4.364, 0.715, 11.493], [10.37, 4.033, 11.592], [4.541, 5.917, 12.397], [7.755, 9.486, 5.272], [6.931, 1.698, 5.048], [7.375, 4.501, 12.728], [0.714, 0.693, 14.457], [6.109, 5.636, 7.68], [7.339, 0.576, 7.408], [0.007, 3.78, 9.988], [2.779, 5.827, 8.285], [5.842, 5.8, 6.093], [6.678, 1.872, 8.175], [9.803, 2.257, 7.852], [6.895, 0.259, 5.849], [4.491, 8.841, 9.349], [4.412, 7.417, 13.062], [0.637, 6.791, 11.963], [10.271, 7.116, 8.065], [10.006, 3.238, 6.534], [3.072, 8.138, 9.618], [6.709, 3.112, 12.185], [5.298, 10.439, 5.852], [6.079, 4.64, 10.022], [6.107, 3.1, 10.666], [10.113, 4.796, 6.98], [2.876, 5.554, 6.685], [8.895, 7.682, 8.723], [7.06, 2.177, 9.702], [4.778, 2.182, 10.865], [4.78, 9.969, 10.498], [8.437, 8.376, 11.539], [2.728, 0.927, 11.593], [8.03, 8.326, 7.518], [3.763, 4.788, 13.213], [1.516, 6.285, 6.1], [5.014, 0.288, 12.927], [1.155, 1.261, 11.657], [4.183, 9.732, 8.017], [0.579, 0.332, 12.858], [0.881, 2.665, 5.885], [4.234, 6.1, 5.962], [9.036, 8.68, 10.014], [6.9, 7.98, 11.596], [6.202, 5.61, 12.493], [2.758, 6.567, 9.785], [3.01, 3.944, 6.492], [10.464, 6.344, 6.641], [6.355, 4.455, 5.277], [4.367, 0.51, 7.055], [1.266, 7.764, 13.077], [0.442, 1.194, 10.188], [6.381, 6.096, 9.188], [2.219, 2.569, 6.804], [7.271, 3.165, 5.692], [0.349, 2.431, 9.111], [5.538, 7.552, 9.278], [9.401, 7.14, 5.635], [5.075, 1.674, 7.957], [1.982, 9.699, 18.763], [9.184, 10.083, 23.524], [2.108, 0.131, 15.082], [9.934, 10.446, 15.211], [5.684, 8.619, 22.131], [9.103, 6.21, 19.69], [2.184, 0.842, 21.944], [2.184, 3.368, 22.133], [7.434, 0.876, 23.9], [8.088, 5.775, 15.922], [3.828, 3.215, 16.016], [5.904, 2.609, 18.148], [7.433, 7.501, 22.421], [3.932, 6.127, 23.892], [1.766, 4.148, 19.524], [4.859, 4.166, 17.378], [2.184, 10.084, 23.526], [3.935, 8.935, 23.952], [9.182, 0.837, 21.941], [5.541, 0.941, 19.659], [7.47, 2.091, 20.26], [0.918, 4.448, 16.869], [4.853, 10.426, 17.88], [7.527, 7.381, 20.308], [7.816, 3.354, 18.632], [3.934, 0.877, 23.896], [2.184, 8.617, 22.134], [5.548, 7.783, 18.32], [5.684, 6.093, 21.939], [2.3, 5.978, 19.804], [3.934, 2.252, 22.425], [9.184, 3.362, 22.136], [5.684, 4.836, 23.521], [7.431, 3.687, 23.951], [3.932, 7.503, 22.423], [0.53, 3.209, 18.359], [7.433, 8.935, 23.948], [3.78, 8.775, 18.737], [3.904, 2.116, 20.235], [0.435, 3.684, 23.951], [4.252, 5.177, 19.007], [5.685, 10.086, 23.524], [9.185, 8.614, 22.133], [0.431, 6.125, 23.901], [9.009, 0.575, 19.755], [2.299, 7.107, 18.14], [9.187, 6.086, 21.94], [2.316, 0.913, 19.821], [2.178, 6.091, 21.942], [3.934, 3.686, 23.951], [9.532, 4.255, 19.393], [0.846, 6.497, 16.681], [0.433, 7.497, 22.426], [9.957, 6.223, 15.142], [5.74, 6.434, 19.778], [2.417, 6.252, 15.442], [0.434, 8.934, 23.952], [7.433, 6.128, 23.892], [4.044, 10.075, 20.216], [2.183, 4.835, 23.524], [7.433, 2.249, 22.426], [0.436, 6.898, 20.209], [3.877, 7.36, 20.326], [0.434, 2.249, 22.425], [5.684, 3.369, 22.13], [7.169, 10.241, 19.415], [9.182, 6.559, 17.673], [0.415, 1.664, 20.259], [5.686, 0.843, 21.944], [9.184, 4.834, 23.524], [0.432, 0.874, 23.896], [9.24, 1.852, 18.164], [2.866, 8.116, 14.54], [9.535, 9.714, 18.406], [0.879, 8.395, 15.95], [7.166, 9.2, 17.26], [8.489, 2.127, 15.245], [4.685, 9.07, 15.225], [7.708, 7.755, 15.225], [0.672, 10.175, 17.16], [2.111, 4.119, 14.568], [6.932, 0.597, 15.81], [8.822, 4.388, 11.915], [7.12, 5.069, 19.341], [1.695, 1.602, 17.951], [0.412, 2.238, 14.835], [0.729, 2.764, 12.204], [6.176, 5.343, 16.608], [9.736, 8.28, 14.314], [4.548, 0.802, 15.591], [6.105, 8.827, 13.394], [8.427, 3.852, 16.759]]}, "structure_after_r2SCAN": {"cell_angstrom": [10.5, 10.5, 29.0], "elements": "O Si O O O O O O O O O O O Si Si Si O O Si Si O O O O Si Si O Si Si O Si O Si O O O O Si O Si Si O O O Si O O O O O Si O O O O O O O Si O Si O Si O O Si Si Si Si O O O O Hf O O O Hf O O O Hf O O Hf O O Hf Hf O O Hf O O O O Hf O O O O Hf Hf O Hf O Hf Hf O Hf O O O Hf O O Hf O O Hf O O O Hf Hf O Hf O O O O Hf Hf O O Hf O O O O O Hf O O Tm O O La La O O Tm La O O O O O O O Tm La Tm O", "tags": "10011000111011110011001000001110011011000111110101101001111000011100110012112122211122112221111112212122222121121222112122112111221221122111222111111111111111111111", "positions_angstrom": [[8.499, 9.41, 12.743], [8.002, 7.991, 5.934], [7.133, 3.147, 7.304], [7.974, 6.438, 9.321], [1.259, 6.654, 10.398], [8.863, 3.274, 5.397], [6.727, 7.056, 5.547], [1.797, 2.548, 8.383], [0.684, 5.213, 12.322], [7.812, 4.38, 14.149], [3.839, 5.942, 10.81], [3.029, 1.208, 6.47], [9.511, 7.204, 11.965], [4.351, 0.709, 11.444], [10.386, 4.041, 11.508], [4.582, 5.903, 12.316], [7.755, 9.486, 5.272], [6.931, 1.698, 5.048], [7.394, 4.496, 12.606], [0.719, 0.632, 14.291], [6.109, 5.636, 7.68], [7.339, 0.576, 7.408], [0.033, 3.806, 9.914], [2.779, 5.827, 8.285], [5.842, 5.8, 6.093], [6.678, 1.872, 8.175], [9.803, 2.257, 7.852], [6.895, 0.259, 5.849], [4.497, 8.837, 9.339], [4.434, 7.393, 12.98], [0.607, 6.798, 11.865], [10.271, 7.116, 8.065], [10.006, 3.238, 6.534], [3.069, 8.155, 9.62], [6.716, 3.097, 12.129], [5.298, 10.439, 5.852], [6.073, 4.622, 9.985], [6.093, 3.089, 10.625], [10.113, 4.796, 6.98], [2.876, 5.554, 6.685], [8.895, 7.682, 8.723], [7.067, 2.155, 9.698], [4.764, 2.179, 10.83], [4.803, 9.968, 10.475], [8.407, 8.399, 11.465], [2.714, 0.91, 11.5], [8.03, 8.326, 7.518], [3.856, 4.715, 13.083], [1.516, 6.285, 6.1], [4.955, 0.292, 12.895], [1.148, 1.258, 11.552], [4.183, 9.732, 8.017], [0.526, 0.31, 12.7], [0.881, 2.665, 5.885], [4.234, 6.1, 5.962], [9.035, 8.723, 9.966], [6.877, 8.001, 11.519], [6.25, 5.627, 12.393], [2.764, 6.578, 9.756], [3.01, 3.944, 6.492], [10.464, 6.344, 6.641], [6.355, 4.455, 5.277], [4.367, 0.51, 7.055], [1.244, 7.797, 12.94], [0.398, 1.182, 10.117], [6.382, 6.098, 9.182], [2.219, 2.569, 6.804], [7.271, 3.165, 5.692], [0.348, 2.438, 9.08], [5.533, 7.548, 9.247], [9.401, 7.14, 5.635], [5.075, 1.674, 7.957], [2.012, 9.595, 18.515], [9.218, 9.958, 23.243], [2.124, 0.034, 14.844], [9.948, 10.38, 15.041], [5.718, 8.494, 21.85], [9.136, 6.081, 19.446], [2.218, 0.717, 21.663], [2.219, 3.242, 21.852], [7.469, 0.751, 23.619], [8.117, 5.704, 15.737], [3.844, 3.128, 15.787], [5.95, 2.494, 17.841], [7.467, 7.375, 22.14], [3.967, 6.002, 23.611], [1.782, 4.034, 19.242], [4.883, 4.064, 17.151], [2.219, 9.959, 23.244], [3.97, 8.81, 23.671], [9.216, 0.711, 21.66], [5.575, 0.833, 19.392], [7.504, 1.982, 19.99], [0.941, 4.384, 16.615], [4.884, 10.346, 17.648], [7.557, 7.263, 20.034], [7.856, 3.244, 18.377], [3.969, 0.752, 23.615], [2.219, 8.492, 21.852], [5.561, 7.672, 18.059], [5.719, 5.968, 21.658], [2.344, 5.852, 19.538], [3.968, 2.127, 22.144], [9.218, 3.237, 21.855], [5.718, 4.711, 23.24], [7.465, 3.561, 23.67], [3.967, 7.378, 22.141], [0.554, 3.11, 18.063], [7.467, 8.809, 23.666], [3.803, 8.667, 18.479], [3.943, 2.016, 19.96], [0.47, 3.558, 23.67], [4.279, 5.054, 18.779], [5.719, 9.96, 23.243], [9.22, 8.488, 21.852], [0.466, 6.0, 23.62], [9.03, 0.459, 19.498], [2.337, 6.993, 17.889], [9.222, 5.961, 21.659], [2.357, 0.811, 19.551], [2.213, 5.966, 21.661], [3.969, 3.561, 23.669], [9.568, 4.134, 19.127], [0.85, 6.43, 16.461], [0.468, 7.372, 22.145], [9.954, 6.187, 14.927], [5.778, 6.322, 19.51], [2.378, 6.203, 15.187], [0.469, 8.808, 23.671], [7.468, 6.002, 23.611], [4.081, 9.963, 19.958], [2.218, 4.71, 23.243], [7.467, 2.124, 22.145], [0.471, 6.78, 19.938], [3.911, 7.253, 20.053], [0.469, 2.123, 22.144], [5.718, 3.244, 21.849], [7.187, 10.142, 19.164], [9.212, 6.462, 17.446], [0.444, 1.545, 19.983], [5.721, 0.718, 21.662], [9.218, 4.709, 23.243], [0.466, 0.749, 23.615], [9.278, 1.712, 17.876], [2.863, 8.113, 14.399], [9.558, 9.563, 18.219], [0.885, 8.339, 15.781], [7.11, 9.116, 16.999], [8.473, 2.032, 15.006], [4.704, 8.984, 15.16], [7.681, 7.692, 15.026], [0.647, 10.129, 16.979], [2.138, 4.052, 14.37], [6.923, 0.447, 15.447], [8.83, 4.372, 11.788], [7.15, 4.943, 19.096], [1.745, 1.509, 17.69], [0.428, 2.163, 14.711], [0.759, 2.772, 12.111], [6.196, 5.239, 16.396], [9.741, 8.248, 14.164], [4.523, 0.768, 15.41], [6.153, 8.805, 13.383], [8.497, 3.778, 16.538]]}, "notes_on_the_results": {"known_limit": "Where our DFT code holds a lanthanide's 4f shell in the core, it uses pslibrary's PAW files with an added f projector. That projector was set by agreement with VASP, so a repeat in VASP isn't wholly independent. "}, "run_times": ["melt and quench of 2 cells with the learned potential PET-MAD, 64 runs (164 atoms): 2,121 to 5,505 s each on 4 vCPUs (AMD EPYC, Intel Xeon).", "r²SCAN relaxation in our DFT code, 128 runs (164 atoms): 119 to 1,366 s each on 16 vCPUs (AMD EPYC, Intel Xeon).", "HSE06 single point in our DFT code, 4 runs (164 atoms): 464 to 1,400 s each on 16 vCPUs (AMD EPYC, Intel Xeon)."]}